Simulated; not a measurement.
{"formula": "La3NiPd3", "space_group": "Imm2", "property": "optical response and colour of a metal", "method": {"name": "r²SCAN", "program": "dft", "known_error": "In our tests on 21 metals, its reflectance near 633 nm missed the measured one by 4 percentage points in the median, but by 19 to 28 in copper, TiN and AuAl₂, and in an earlier test by 38 in VN."}, "notes": ["The spectrum is that of independent particles, without local fields or spin–orbit coupling. The free electrons' damping isn't calculated, but taken as 0.1 eV. The transitions between bands are smeared by 0.1 eV, and their lifetimes, which would smooth peaks and dips, are left out.", "A reflectance is a flat surface's at normal incidence, and the colour is that of its mirror reflection in daylight. They and ε are means over polarisations. The film is free-standing and has that mean ε, and the sunlight is AM1.5G. The sphere is far smaller than the wavelength, and a value for a range is a mean over photon energy.", "r²SCAN misplaces the f levels of La, so the transitions from or to them are unreliable.", "The lowest plasmon is taken as the first energy at which ε₁ rises through zero with an ε₂ under 2, or under 5 if that zero is sharp. The strongest peak of energy loss can lie far higher. Over 8 eV ε₁ often grazes zero, so the plasmon can be many eV wide, and another zero could have counted. Its energy hasn't been tested against measurement."], "structure": {"cell": {"a": 4.014, "b": 4.406, "c": 18.683}, "sites": [["La", "2a", 0, 0, 0], ["La", "2a", 0, 0, 0.3592], ["La", "2b", 0, 0.5, 0.1756], ["Ni", "2b", 0, 0.5, 0.6061], ["Pd", "2a", 0, 0, 0.5317], ["Pd", "2a", 0, 0, 0.8323], ["Pd", "2b", 0, 0.5, 0.7385]], "relaxed_in": "r²SCAN", "starting_structure": "a calculated one from the Alexandria database"}, "values": {"unscreened_plasma_energy_of_free_electrons_eV": 3.05, "least_unscreened_plasma_energy_over_polarisations_eV": 2.44, "polarisation_of_plasmon_and_onset": "along a", "lowest_plasmon_eV": 10.64, "interband_onset_eV": null, "reflectance_percent": {"450 nm": 49, "550 nm": 51, "633 nm": 55, "650 nm": 55}, "permittivity_at_633_nm": {"ε1": -1.3, "ε2": 20}, "interband_ε2": {"0.5 eV": 61, "0.75 eV": 39, "1 eV": 23, "1.25 eV": 21, "1.5 eV": 23, "2 eV": 19, "3 eV": 13, "5 eV": 6.9}, "plasmonic_quality_−ε1/ε2_at_633_nm": 0.06, "colour_CIELAB": {"L*": 77, "a*": 3, "b*": 3, "C*": 5}, "sunlight_absorbed_by_an_opaque_piece_percent": 45, "daylight_through_a_10_nm_film_percent": 28, "width_of_hyperbolic_range_eV": 0.0, "absorption_of_a_small_sphere_in_water_um2_per_um3": {"400 to 700 nm": 17, "700 to 1350 nm": 6.0}, "mean_interband_ε2_from_800_to_2500_nm": 30}, "ground_state": {"method": "r²SCAN", "program": "dft", "energy_above_hull_meV_per_atom": 47, "magnetic_order": "none"}, "notes_on_the_results": {"notes": ["The free electrons' plasma energy is 3.05 eV (3.3 along a, 3.3 along b and 2.4 along c). The plasmon is given for light polarised along a, where the crystal conducts best. That polarisation's ε₁ first rises through zero at 1.04 eV, but with an ε₂ of 17 that is too damped to count as a plasmon. The lowest zero that is sharp, or has little loss, is the plasmon at 10.64 eV.", "For light polarised along a, the ε₂ of the transitions between bands is already over 1 at 0.3 eV, the lowest energy that is looked at, so no onset is given. A clear window, in which it stays under 1 just above the plasmon, is looked for only where the plasmon lies under 5 eV.", "At 633 nm, by axis, ε is 2.4 + 20i along a, −4.7 + 18i along b and −1.5 + 20i along c. Depending on the polarisation, it reflects 52% along a, 58% along b and 55% along c, a contrast of 6 points.", "The absorption of a small sphere of it in water has no strong, clear peak between 0.5 and 5 eV, but rises to 78 μm² per μm³ by 5 eV. The sphere's plasmon needs ε₁ near −3.5 and a small ε₂.", "From 1.53 eV to 3.24 eV, ε₁ is negative for one polarisation and positive for another, and that is the widest of several such stretches. But to count as hyperbolic it has to be larger in size than ε₂ in both, and no such range is 0.05 eV wide. Within that stretch it comes nearest at 1.80 eV, where ε is 4.3 + 21i along a, −4.5 + 22i along b and 0.42 + 21i along c."]}, "run_times": {"this_property": ["r²SCAN single point with independent-particle optics (7 atoms, 384 k-points, 192-point k-mesh for the optics, 157 bands, k·p interpolation between the k-points): 3.6 min on 4 vCPUs (Intel Xeon)."]}}